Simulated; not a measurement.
{"formula": "NiAuF5", "space_group": "C2/c", "property": "Bader charges", "method": {"name": "r²SCAN+U (U = 2.4 eV on Ni), with Bader's analysis of the density", "program": "our DFT code", "known_error": "In our tests on over 100 crystals, our DFT code's and VASP's mean charges of an element differed by 0.01 e in the median, and by about 0.3 e at most, in perchlorates, where our DFT code's match a calculation with all the electrons."}, "notes": ["Sites are numbered by element in the order of the structure's list, and are given only where an element's atoms differ by 0.05 e or more.", "A Bader charge is not an oxidation state: in a salt it's usually smaller, and in an alloy it also counts how the atoms share the space.", "Our own script averages the atoms' charges, and gives any maximum of the density on a bond between two like atoms of a non-metal or metalloid to those atoms.", "The values leave out spin–orbit coupling.", "The remaining notes are on the crystal's structure and ground state.", "In our tests on five chlorides and bromides, the gap in r²SCAN with a U was up to 1.5 eV too narrow. We have tested no fluoride, whose gap may be several eV too narrow.", "r²SCAN+U can choose the wrong magnetic order, or give one to a crystal that really has none."], "values": {"mean_charges_e": {"Ni": 1.53, "Au": 1.57, "F": -0.62}, "charges_of_unlike_sites_e": {"F1": -0.75, "F2": -0.58, "F3": -0.6}, "mean_basin_volumes_Å3": {"Ni": 9.3, "Au": 17.4, "F": 12.9}}, "structure": {"cell": {"a": 6.108, "b": 8.353, "c": 7.173, "beta": 96.43}, "sites": [["Ni", "4a", 0, 0, 0], ["Au", "4e", 0, 0.3702, 0.25], ["F", "4e", 0, 0.8987, 0.25], ["F", "8f", 0.1325, 0.1896, 0.3874], ["F", "8f", 0.1648, 0.4626, 0.9006]], "relaxed_in": "r²SCAN+U (U = 2.4 eV on Ni)", "starting_structure": "a calculated one from the Alexandria database"}, "ground_state": {"method": "r²SCAN+U", "program": "our DFT code", "energy_above_hull_meV_per_atom": 98, "magnetic_order": "antiferromagnetic"}, "run_times": {"this_property": ["Our DFT code, r²SCAN+U single point with Bader charges (14 atoms, 216 k-points, spin-polarised): 48 s on 16 vCPUs (AMD EPYC)."]}}